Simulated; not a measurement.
{"material": "amorphous Al₃₇Si₃₃B₃₀ oxynitride with 24% N", "nominal_atomic_percent": {"Al": 14.88, "B": 12.06, "N": 14.35, "O": 45.44, "Si": 13.27}, "how_its_cells_were_made": "The learned potential PET-MAD-S 1.6 cooled 6 melts of about 99 atoms (starting temperature 3900 to 4300 K) at 110 to 120 K/ps, with its pressure corrected to DFT's, to 45% of their starting temperature, and then to 300 K in a few ps. VASP, in r²SCAN+rVV10 without spin, then relaxed each glass's atoms and volume at 0 K. Springs kept the hot anions from pairing. So fast a quench leaves more disorder than a real glass has, and the composition may really crystallise or unmix.", "caution": "Some of these results are doubtful; see the notes after them.", "cell": "Number 5 of 6. One cell's values scatter about the glass's.", "atoms_in_the_cell": {"Al": 16, "B": 12, "N": 14, "O": 47, "Si": 13}, "structure": {"method": "A learned potential's quench, last relaxed in r²SCAN+rVV10 by our DFT code.", "cubic_cell_side_angstrom": 10.54, "positions_angstrom": {"Al": [[1.31, 3.15, 4.43], [0.06, 10.53, 3.71], [6.93, 3.26, 5.61], [2.34, 6.46, 0.46], [2.94, 3.02, 8.91], [0.81, 4.85, 8.83], [4.56, 6.31, 1.89], [4.17, 0.88, 1.7], [1.5, 7.47, 2.75], [7.46, 1.1, 1.86], [4.22, 3.47, 5.77], [0.62, 9.46, 0.46], [5.4, 3.23, 0.68], [1.31, 8.64, 5.21], [3.5, 8.76, 0.04], [3.15, 0.65, 4.74]], "B": [[7.01, 0.81, 7.55], [2.15, 10.5, 9.13], [8.73, 0.98, 5.89], [8.67, 3.73, 2.63], [9.6, 3.88, 4.88], [5.12, 4.34, 3.45], [2.25, 8.4, 7.83], [9.92, 5.53, 3.25], [6.22, 4.98, 7.71], [9.64, 7.56, 3.25], [8.11, 5.77, 5.06], [8.33, 0.68, 9.58]], "N": [[5.47, 3.4, 4.42], [8.32, 4.36, 5.29], [2.6, 9.15, 8.99], [0.95, 0.3, 9.78], [7.76, 10.44, 8.46], [9.9, 4.11, 3.39], [10.38, 6.52, 2.27], [8.75, 5.87, 10.26], [0.13, 8.51, 3.77], [3.97, 6.97, 10.49], [7.09, 6.57, 5.44], [7.57, 1.52, 6.38], [5.18, 5.81, 8.32], [0.87, 5.82, 10.33]], "O": [[0.24, 2.36, 0.82], [6.24, 8.17, 9.52], [8.86, 0.12, 2.96], [1.07, 3.0, 9.01], [2.57, 4.78, 8.35], [4.75, 8.03, 2.28], [1.71, 10.25, 4.59], [7.79, 9.22, 4.96], [8.41, 8.01, 2.72], [5.71, 1.04, 7.95], [0.02, 3.32, 5.62], [8.12, 2.53, 2.59], [3.03, 1.01, 8.72], [2.73, 1.83, 1.79], [2.72, 6.2, 2.15], [3.62, 5.24, 6.06], [4.55, 5.69, 3.78], [5.07, 4.41, 2.05], [6.21, 6.11, 0.55], [4.15, 10.2, 0.55], [8.05, 4.85, 2.06], [5.87, 3.95, 6.88], [0.69, 1.81, 3.41], [9.35, 6.33, 4.26], [2.43, 7.33, 4.47], [7.5, 5.17, 8.08], [1.31, 8.75, 6.92], [2.96, 7.24, 7.54], [1.94, 8.31, 1.09], [9.24, 1.71, 9.22], [8.02, 0.49, 0.33], [9.99, 8.22, 0.24], [8.49, 7.7, 8.22], [9.78, 0.53, 5.38], [10.09, 5.53, 7.87], [5.32, 8.6, 4.73], [3.93, 0.21, 6.22], [6.91, 3.71, 10.5], [4.03, 3.23, 10.2], [4.15, 0.0, 3.34], [0.72, 10.51, 1.89], [6.36, 8.73, 7.04], [2.89, 2.4, 4.92], [5.72, 1.71, 1.55], [1.97, 4.74, 4.19], [6.55, 9.94, 2.72], [3.76, 2.67, 7.31]], "Si": [[5.45, 6.77, 9.74], [3.62, 5.82, 7.65], [3.08, 5.82, 4.52], [8.74, 6.11, 8.53], [10.1, 6.62, 0.49], [6.67, 8.14, 5.56], [0.19, 1.83, 9.81], [7.27, 8.78, 8.38], [7.53, 5.06, 0.53], [4.18, 1.07, 7.51], [7.98, 9.39, 3.38], [1.16, 1.56, 1.88], [5.14, 9.2, 3.26]]}}, "density": {"method": "The volume that VASP's r²SCAN+rVV10 gave after the learned potential's quench.", "known_error": "It was 4% from the measured density (root mean square) in 45 oxide glasses and dense films.", "g_per_cm3": 2.66}, "thermal_conductivity": {"method": "Calculated by the harmonic theory of Allen and Feldman, in r²SCAN+rVV10 without spin, by our plane-wave PAW DFT code. That relaxed the cell's atoms again at its volume, to 0.003 eV/Å, and found its force constants by perturbation theory, at 500 eV and Γ. They were interpolated to 4×4×4 wavevectors, with the long-ranged forces of the Born charges. A mode's diffusivity sums its couplings to the others by the heat flux, and we gave that sum's delta function a Gaussian's standard deviation of 1.7 meV, which is four spacings of the lower half of the modes. The modes have Bose–Einstein statistics, and the structure is frozen at every temperature. Anharmonicity, the long free paths of sound waves, any electrons' heat and a film's interfaces are left out.", "known_error": "It usually reads low, and it failed its check on films. For about 55 bulk oxide glasses at room temperature, it gave a median 0.8 of the measured value, and 0.65 to 1.1 for eight in ten. About a quarter of those were measured as diffusivities, which we multiplied by our own heat capacities. For 19 oxide and nitride films the median was 0.8 too, but that range was 0.5 to 1.6, and it predicted the changes between one laboratory's films no better than assuming none. In–Zn and In–Ga–Zn oxides read 0.45 to 0.75, and no oxide of Hf or Zr could be checked. Other temperatures are nearly unchecked, and the cold values can be much lower still, as Si₃N₄'s was at 100 K.", "at_300_k_w_per_m_k": 1.07, "along_x_y_and_z_at_300_k_w_per_m_k": [1.16, 1.05, 1.01], "by_temperature_w_per_m_k": {"100 K": 0.451, "150 K": 0.681, "200 K": 0.852, "250 K": 0.977, "300 K": 1.07, "400 K": 1.2, "500 K": 1.27, "600 K": 1.32}}, "dielectric_response": {"method": "Perturbation theory in r²SCAN+rVV10 by our DFT code, on a shifted 2×2×2 mesh, with the ions' part from the harmonic modes at Γ. One soft mode can dominate that part in a cell.", "known_error": "These weren't themselves checked against measurements. In 356 oxide cells both constants were a median 2% above those of a method in VASP, whose static constant erred by about 25% against measured oxides. That one was 1.6 to 1.8 times too high for five of nine films with much La or Zr, and only 0.4 to 0.6 of the four highest measured constants, those of Nb₂O₅, SrTa₂O₆, LaLuO₃ and a bismuth borate.", "electronic_dielectric_constant": 2.79, "static_dielectric_constant": 6.52, "mean_born_charges_e": {"Al": 2.79, "B": 2.1, "N": -2.06, "O": -1.77, "Si": 3.24}}, "notes_on_the_results": {"caution": ["In this cell, as last relaxed in r²SCAN+rVV10 by our DFT code, boron has only two neighbours within 2 Å at 1 of 12 sites. The learned potential's fast quench often leaves such atoms, which a real glass needn't have. In r²SCAN+rVV10, cells with them typically have a harmonic mode at 1,800 to 2,100 cm⁻¹, which cells without them lack."]}, "run_times": ["r²SCAN+rVV10 relaxation, perturbation theory with a field and Allen–Feldman sums in our DFT code (102 atoms): 354 s on 16 vCPUs (AMD EPYC)."]}